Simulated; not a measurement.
{"formula": "Rb4MgCdPb2", "space_group": "C2/m", "property": "band gap", "method": {"name": "HSE06, without phonons or spin–orbit coupling, but for the values that name the coupling", "program": "dft", "known_error": "In our tests on 27 semiconductors to which it gave under 1 eV, HSE06 missed the measured gap by 0.2 eV on average."}, "notes": ["The change that spin–orbit coupling makes to the gap is from HSE06 made self-consistent with it.", "In our tests on 16 gaps under 4 eV, HSE06 with the coupling was 0.2 eV narrower than measured on average, and it can be 1 eV narrower in an ionic crystal.", "Coordinates of k are in the reciprocal axes of the conventional cell."], "structure": {"cell": {"a": 8.952, "b": 11.587, "c": 6.71, "beta": 89.97}, "sites": [["Rb", "8j", 0.1413, 0.3292, 0.2537], ["Mg", "2a", 0, 0, 0], ["Cd", "2c", 0, 0, 0.5], ["Pb", "4i", 0.2567, 0, 0.2473]], "relaxed_in": "r²SCAN", "starting_structure": "a calculated one from the Open Quantum Materials Database"}, "values": {"band_gap_eV": 0.23, "gap_type": "indirect", "valence_top_at": "zone-boundary point k = (0, 1, 0)", "conduction_bottom_at": "Γ", "least_direct_gap_eV": 0.5, "least_direct_gap_at": "Γ", "band_gap_with_spin_orbit_eV": 0.16, "least_direct_gap_with_spin_orbit_eV": 0.5}, "ground_state": {"method": "r²SCAN", "program": "dft", "energy_above_hull_meV_per_atom": 0, "band_gap_eV": 0.26, "band_gap_with_spin_orbit_eV": 0.21, "magnetic_order": "none"}, "notes_on_the_results": {"notes": ["The coupling changes the ground state's gap by at most a third, and on average narrows its direct gaps by under a third of the least one, so the bands are taken not to be inverted by it."]}, "run_times": {"this_property": ["HSE06 single point with band energies, 6 runs (8 atoms): from 10 s (12 k-points, bands at 6 k-points) to 22 s (3×3×3 k-mesh, bands at 8 k-points) on 16 vCPUs (AMD EPYC), summing to 98 s.", "HSE06+SOC single point with band energies, 2 runs (8 atoms, 3×3×3 k-mesh): 92 s (bands at 2 k-points) and 4.5 min (bands at 6 k-points) on 16 vCPUs (Intel Xeon).", "Together these used 2.1 vCPU-hours."]}}